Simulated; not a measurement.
{"formula": "Zr2TaIn", "space_group": "P4/mmm", "property": "Bader charges", "method": {"name": "r²SCAN, with Bader's analysis of the density", "program": "our DFT code", "known_error": "In our tests on over 100 crystals, our DFT code's and VASP's mean charges of an element differed by 0.01 e in the median, and by about 0.3 e at most, in perchlorates, where our DFT code's match a calculation with all the electrons."}, "notes": ["A Bader charge is not an oxidation state: in a salt it's usually smaller, and in an alloy it also counts how the atoms share the space.", "Our own script averages the atoms' charges, and gives any maximum of the density on a bond between two like atoms of a non-metal or metalloid to those atoms.", "Electrons between the atoms, as in an electride, count as an atom's unless the density has a maximum there.", "The values leave out spin–orbit coupling."], "values": {"mean_charges_e": {"Zr": 0.95, "Ta": -0.91, "In": -1.0}, "mean_basin_volumes_Å3": {"Zr": 17.2, "Ta": 24.7, "In": 26.2}}, "structure": {"cell": {"a": 3.539, "c": 6.809}, "sites": [["Zr", "2g", 0, 0, 0.2345], ["Ta", "1c", 0.5, 0.5, 0], ["In", "1d", 0.5, 0.5, 0.5]], "relaxed_in": "r²SCAN", "starting_structure": "a calculated one from the Alexandria database"}, "ground_state": {"method": "r²SCAN", "program": "our DFT code", "energy_above_hull_meV_per_atom": 94, "magnetic_order": "none"}, "run_times": {"this_property": ["Our DFT code, r²SCAN single point with Bader charges (4 atoms, 2,366 k-points): 22 s on 4 vCPUs (AMD EPYC)."]}}